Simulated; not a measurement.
{"reaction": "[Cu(iPr-amd)]2 → 2 Cu(iPr-amd)", "what": "Splitting the dimer of (N,N'-diisopropylacetamidinato)copper, in the gas", "ligands": {"iPr-amd": "N,N'-diisopropylacetamidinato"}, "about": "Each species is calculated as one uncharged molecule in vacuum, in its lowest form found, whatever its form in a real solid, liquid or vapour. Molecules are chosen to fill series, and some have never been made.", "series": ["Splitting the dimer of M(iPr-amd), in the gas", "Splitting the dimer of CuZ, in the gas"], "method": {"program": "The DFT code, in Gaussian basis sets, with all electrons and scalar relativity (X2C).", "structures": "Shapes, conformers and spins were searched with the learned potential OrbMol-v2. The lowest few of each spin were then relaxed in PBE0-D3(BJ), which also gave the harmonic vibrations. That used x2c-TZVPPall on C and H, and the energies' basis on other atoms.", "energies": "Single points on those structures, each with a search for lower electronic states, in x2c-TZVPPall (quadruple zeta from K on) with added diffuse functions, and with no counterpoise correction. Open shells are unrestricted, and so is a singlet where that lowers it. Each species has the spin that is lowest in ωB97M-V, which is the main method. ωB97M(2) is a double hybrid. Its second-order term can fail badly for a partly filled d shell, above all in the first row.", "thermal_terms": "An ideal gas at 1 bar, of rigid rotors with PBE0-D3(BJ)'s unscaled harmonic vibrations. The entropy of modes under about 100 cm⁻¹ is damped by Grimme's formula. Only one conformer counts, so entropies and free energies of floppy molecules are rough. All the methods share these terms, and the spin–orbit shift.", "charges_and_bond_orders": "Intrinsic charges and spin populations come from the DFT code's own form of intrinsic atomic orbitals, and bond orders are Wiberg–Mayer indices in similar orbitals.", "spin_orbit_coupling": "Only degenerate radicals' first-order lowering is counted, from their PBE0 orbitals, or for a free atom from the DFT code's built-in PBE atom."}, "check_against_measurements": "This reaction counts as unchecked, as the check had too few cases like it. On 20 measured enthalpies of splitting dimers (halides of Li, Na, K, Al, Ga, In, Sn and Fe, and Al2Me6), ωB97M-V is off by a mean of 5 kJ/mol (3.1%), and passes the marks that were set beforehand.", "check_of_the_search": "Of 139 random reactions that were searched again, with 2.5 times the effort and other random starts, 0 of 263 species and 2 of 32 saddles came out over 4 kJ/mol lower. The largest fall in a barrier was 41 kJ/mol (13%). The reaction enthalpies moved by a mean of 0.1 kJ/mol (0.04%). That leaves out 1 whose repeat hadn't ended.", "doubts": ["Some of these results are doubtful; see the notes after them."], "products_less_reactants": {"enthalpy_at_298_K_kJ_per_mol": {"ωB97M-V": 393.8, "PBE0-D3(BJ)": 409.6, "r²SCAN-D4": 457.5, "ωB97M(2)": 442.2}, "agreement": "The 4 values agree on its sign. They span 64 kJ/mol, or 16% of ωB97M-V's.", "its_parts_kJ_per_mol": {"ωB97M-V electronic energy": 405.8, "spin–orbit shift": 0.0, "PBE0-D3(BJ) zero-point energy": -14.4, "heating to 298 K": 2.3}, "PBE0-D3(BJ)_entropy_at_298_K_J_per_mol_K": 236, "ωB97M-V_Gibbs_energy_at_1_bar_kJ_per_mol": {"298 K": 323, "500 K": 275, "700 K": 227}, "D3(BJ)_dispersion's_part_of_PBE0's_value_kJ_per_mol": 40.7}, "ceilings_on_the_rate": {"method": "A rough ceiling, as no path was searched: the equilibrium constant, times the rate at which the two products would rejoin if every collision of hard spheres 5 Å across did so, and at most kT/h. A barrier to rejoining, a change of spin or the need to line up makes the real rate lower, perhaps by powers of ten. It's the forward rate alone, in the high-pressure limit, so a small molecule at a reactor's pressure can be far slower, and a surface far faster. The rates aren't checked against measurements, and an error of 10 kJ/mol changes one 8-fold at 300 °C. The methods share their entropies, whose error can be tenfold too, and isn't in the spread.", "200 °C": {"log10_of_the_rate_per_s": {"ωB97M-V": -21.8, "PBE0-D3(BJ)": -23.5, "r²SCAN-D4": -28.8, "ωB97M(2)": -27.1}, "spread_across_methods_in_powers_of_ten": 7.0, "in_ωB97M-V": {"set_by": "the products' parting", "ΔH_kJ_per_mol": 392, "log10_of_the_prefactor_of_exp(−ΔH/RT)_per_s": 21.5}}, "300 °C": {"log10_of_the_rate_per_s": {"ωB97M-V": -14.2, "PBE0-D3(BJ)": -15.7, "r²SCAN-D4": -20.0, "ωB97M(2)": -18.6}, "spread_across_methods_in_powers_of_ten": 5.8, "in_ωB97M-V": {"set_by": "the products' parting", "ΔH_kJ_per_mol": 391, "log10_of_the_prefactor_of_exp(−ΔH/RT)_per_s": 21.4}}, "400 °C": {"log10_of_the_rate_per_s": {"ωB97M-V": -8.9, "PBE0-D3(BJ)": -10.2, "r²SCAN-D4": -13.9, "ωB97M(2)": -12.7}, "spread_across_methods_in_powers_of_ten": 4.9, "in_ωB97M-V": {"set_by": "the products' parting", "ΔH_kJ_per_mol": 390, "log10_of_the_prefactor_of_exp(−ΔH/RT)_per_s": 21.3}}}, "species": [{"species": "[Cu(iPr-amd)]2", "name": "(N,N'-diisopropylacetamidinato)copper dimer", "formula": "C16H34Cu2N4", "spin": "singlet", "spins_tried": ["singlet", "quintet"], "starts_relaxed": {"by the learned potential": 102, "by DFT, until clearly higher": 4}, "in_PBE0-D3(BJ)": {"bonds_to_the_centre": [{"ligand": "iPr-amd", "count": 2, "binds": "bridging", "distances_Å": {"Cu–N": [1.878, 1.878]}, "sum_of_those_bonds'_orders": 0.78, "ligand's_intrinsic_charge_e": -0.53}], "angles_degrees": {"N–Cu–N": [176]}, "distance_between_the_centres_Å": 2.422, "bond_order_between_the_centres": 0.08, "centre's_charge_e": {"intrinsic": 0.53, "Bader": 0.53}, "dipole_moment_D": 0.0, "highest_filled_level_eV": -4.89, "orbital_gap_eV": 4.64, "zero_point_energy_kJ_per_mol": 1290.7, "entropy_at_298_K_J_per_mol_K": 754, "strongest_harmonic_infrared_bands_[cm⁻¹,km/mol]": [[1460, 127], [1474, 116], [1601, 1376], [3036, 169], [3117, 410]], "atoms_Å": "Cu 0.000 0.000 0.000; C -3.079 0.016 -0.027; C -2.474 0.505 -1.334; C -2.440 2.027 -1.379; N -1.138 -0.052 -1.494; C -0.706 -0.482 -2.671; C -1.575 -0.315 -3.895; N 0.485 -1.055 -2.785; C 0.942 -1.602 -4.054; C 1.848 -0.615 -4.779; C 1.662 -2.920 -3.814; H -3.103 -1.074 0.004; H -4.096 0.394 0.094; H -2.487 0.362 0.826; H -3.133 0.146 -2.130; H -2.043 2.384 -2.331; H -1.788 2.405 -0.588; H -3.437 2.452 -1.237; H -2.218 0.555 -3.807; H -0.973 -0.184 -4.789; H -2.213 -1.190 -4.047; H 0.090 -1.832 -4.699; H 2.710 -0.375 -4.150; H 2.214 -1.027 -5.723; H 1.325 0.320 -4.989; H 2.551 -2.768 -3.194; H 1.983 -3.364 -4.759; H 1.011 -3.627 -3.297; Cu 1.704 -1.060 -1.356; C 4.784 -1.087 -1.325; C 4.175 -1.573 -0.019; C 4.135 -3.095 0.026; N 2.841 -1.011 0.138; C 2.410 -0.576 1.314; C 3.281 -0.741 2.537; N 1.221 0.000 1.428; C 0.766 0.554 2.694; C -0.137 -0.430 3.427; C 0.044 1.870 2.447; H 4.814 0.003 -1.356; H 5.800 -1.470 -1.444; H 4.193 -1.430 -2.179; H 4.834 -1.217 0.777; H 3.734 -3.451 0.977; H 3.482 -3.470 -0.767; H 5.129 -3.525 -0.114; H 3.911 -1.622 2.456; H 2.681 -0.854 3.436; H 3.933 0.125 2.676; H 1.620 0.789 3.336; H -0.999 -0.675 2.802; H -0.501 -0.012 4.369; H 0.388 -1.362 3.642; H -0.846 1.712 1.831; H -0.275 2.319 3.390; H 0.692 2.573 1.923"}}, {"species": "Cu(iPr-amd)", "name": "(N,N'-diisopropylacetamidinato)copper", "formula": "C8H17CuN2", "spin": "singlet", "spins_tried": ["singlet", "triplet"], "starts_relaxed": {"by the learned potential": 38, "by DFT, until clearly higher": 3}, "in_PBE0-D3(BJ)": {"bonds_to_the_centre": [{"ligand": "iPr-amd", "count": 1, "binds": "by 2 of its 2 possible donor atoms", "distances_Å": {"Cu–N": [1.995, 2.003]}, "sum_of_those_bonds'_orders": 0.69, "ligand's_intrinsic_charge_e": -0.6}], "angles_degrees": {"N–Cu–N": [68]}, "centre's_charge_e": {"intrinsic": 0.6, "Bader": 0.56}, "dipole_moment_D": 0.06, "highest_filled_level_eV": -5.2, "orbital_gap_eV": 3.66, "zero_point_energy_kJ_per_mol": 638.2, "entropy_at_298_K_J_per_mol_K": 495, "strongest_harmonic_infrared_bands_[cm⁻¹,km/mol]": [[1353, 90], [1461, 129], [1556, 738], [3039, 112], [3117, 127]], "atoms_Å": "Cu 0.000 0.000 0.000; C 2.492 3.064 0.922; C 2.680 1.562 1.103; C 2.398 1.152 2.538; N 1.817 0.810 0.230; C 2.050 0.577 -1.053; C 3.333 0.939 -1.745; N 1.049 -0.004 -1.697; C 1.126 -0.472 -3.056; C 1.573 -1.929 -3.113; C -0.230 -0.299 -3.720; H 2.724 3.369 -0.100; H 1.452 3.332 1.123; H 3.132 3.631 1.603; H 3.734 1.321 0.899; H 2.557 0.080 2.670; H 1.358 1.373 2.790; H 3.042 1.690 3.236; H 3.143 1.698 -2.507; H 3.752 0.069 -2.251; H 4.074 1.328 -1.052; H 1.851 0.129 -3.622; H 1.626 -2.291 -4.143; H 0.863 -2.554 -2.564; H 2.554 -2.058 -2.652; H -0.212 -0.648 -4.754; H -0.533 0.749 -3.708; H -0.984 -0.874 -3.176"}}], "notes_on_the_results": {"doubts": ["Without the double hybrid the functionals' values of the reaction energy still span 64 kJ/mol, and no CCSD(T) decides between them."], "remarks": ["The dimer is bridged by 2 iPr-amd."]}, "run_times": ["search over shapes, conformers and spins, with the learned potential OrbMol-v2, 2 runs (28 to 56 atoms): 108 to 1,571 s each on 4 vCPUs (AMD EPYC).", "PBE0-D3(BJ) relaxations and vibrations, in the DFT code (56 atoms): 203 s on one H200.", "single points in four functionals, with PBE0's charges and bond orders, in the DFT code (56 atoms): 674 s on 32 vCPUs (AMD EPYC).", "PBE0-D3(BJ) relaxations and vibrations, in the DFT code (28 atoms): 411 s on 16 vCPUs (AMD EPYC).", "single points in four functionals, with PBE0's charges and bond orders, in the DFT code (28 atoms): 557 s on 16 vCPUs (AMD EPYC)."]}